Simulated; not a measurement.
{"material": "amorphous Y₀.₆Al₀.₄O₁.₀₉N₀.₂₇ on GaN", "family": "amorphous insulators on GaN and silicon carbide", "design": {"channel": "GaN", "host": "Y", "guest": "Al", "share": 0.4, "nitrogen": 0.2}, "what": "one periodic stack of amorphous Y₀.₆Al₀.₄O₁.₀₉N₀.₂₇ and GaN(0001), with two interfaces", "formula": "Al20Ga120Y30H18N136O60", "method": "Quenched from the melt with the learned potential PET-MAD, and partly relaxed in r²SCAN with the channel's inner planes held. The barriers use this stack's line-up, HSE06 edges for the channel, and dielectric-dependent PBE0 edges for the vibrating glass. The channel is two mirrored halves, whose backs are capped with hydrogen and face each other across a gap.", "check_against_measurements": {"summary": "Barriers for holes were compared with 18 photoemission values from three groups, mostly of simple oxides on GaN. A change of insulator within one group's values was 0.63 eV off, against 1.03 eV for predicting no change, but among the metal oxides alone it was hardly better than predicting no change. Barriers for electrons failed the same check (1.6 eV off, no better than no change), and oxynitrides, the interface's own dipole and the other properties are unchecked.", "properties": {"barrier for holes": {"bar": "missed, with an error in a change of 0.63 eV, where 0.5 was allowed and predicting no change gives 1.03", "least_change_taken_as_resolved": "0.65 eV"}}, "failed": {"barrier for electrons": "an error in a change of 1.63 eV, against a bar of 0.50 and 1.60 for predicting no change"}}, "known_limit": "Against 12 measured cases on GaN and SiC, ten of this method's conduction edges were within about 0.8 eV, as often high as low. MgO's was about 3 eV too low, and that of an oxide of Al and Ti 1.5 eV too high. So a change in the barrier for electrons between insulators was no better than predicting none.", "caveats": ["By our own rule, a cell is partly crystallised if its cations' strongest Bragg peak is over half a perfect crystal's. Glassy ones have 0.15 to 0.4 of it, and some lie between.", "The hybrid's gaps of these glasses can miss those of real films by about 2 eV either way. Silica's is 9.9 eV against a measured 8.9 (Afanas'ev and Stesmans, 2000), and MgO's barriers on GaN are 2.3 eV for holes and 0.1 for electrons, against a measured 1.2 and 2.8 (Supardan and colleagues, 2019)."], "quench_ps": 13.8, "partly_crystallised": false, "strongest_bragg_peak_of_the_cations": 0.237, "barriers_ev": {"electrons": 1.286, "holes": 0.284}, "r2scan_gap_at_one_k_point_ev": 1.378, "largest_force_left_ev_angstrom": 0.064, "structure_from_learned_potential": {"lattice_angstrom": [[9.567, 5.524, 0.0], [-9.567, 5.524, 0.0], [0.0, 0.0, 47.127]], "sites_fractional": [["Ga", 0.9951, 0.4908, 0.5944], ["Ga", 0.1717, 0.8373, 0.5914], ["Ga", 0.9986, 0.0015, 0.5975], ["Ga", 0.1687, 0.3338, 0.5881], ["Ga", 0.3373, 0.6701, 0.5984], ["Ga", 0.334, 0.173, 0.6], ["Ga", 0.5073, 0.5038, 0.596], ["Ga", 0.6683, 0.8251, 0.5977], ["Ga", 0.5066, 0.9994, 0.5956], ["Ga", 0.6672, 0.3314, 0.5921], ["Ga", 0.8435, 0.6667, 0.5996], ["Ga", 0.8369, 0.1601, 0.5902], ["N", 0.1671, 0.6627, 0.5828], ["N", 0.341, 0.0089, 0.5826], ["N", 0.1678, 0.1657, 0.5827], ["N", 0.3377, 0.5031, 0.5834], ["N", 0.5023, 0.8296, 0.5824], ["N", 0.4977, 0.333, 0.582], ["N", 0.6745, 0.6638, 0.5825], ["N", 0.8321, 0.9901, 0.5803], ["N", 0.67, 0.1651, 0.5805], ["N", 0.835, 0.5002, 0.5815], ["N", 0.0022, 0.8364, 0.5818], ["N", 0.0029, 0.3321, 0.5792], ["Ga", 0.1673, 0.6658, 0.5406], ["Ga", 0.3356, 0.0028, 0.5407], ["Ga", 0.1667, 0.1636, 0.5402], ["Ga", 0.3363, 0.503, 0.5401], ["Ga", 0.5011, 0.833, 0.541], ["Ga", 0.4985, 0.3329, 0.5406], ["Ga", 0.669, 0.6671, 0.5412], ["Ga", 0.8329, 0.9966, 0.5398], ["Ga", 0.666, 0.1659, 0.5394], ["Ga", 0.8337, 0.5017, 0.5402], ["Ga", 0.9984, 0.8331, 0.5407], ["Ga", 0.9994, 0.3338, 0.5382], ["N", 0.0, 0.5, 0.5267], ["N", 0.1667, 0.8333, 0.5267], ["N", 0.0, 0.0, 0.5267], ["N", 0.1667, 0.3333, 0.5267], ["N", 0.3333, 0.6667, 0.5267], ["N", 0.3333, 0.1667, 0.5267], ["N", 0.5, 0.5, 0.5267], ["N", 0.6667, 0.8333, 0.5267], ["N", 0.5, 0.0, 0.5267], ["N", 0.6667, 0.3333, 0.5267], ["N", 0.8333, 0.6667, 0.5267], ["N", 0.8333, 0.1667, 0.5267], ["Ga", 0.0, 0.5, 0.4851], ["Ga", 0.1667, 0.8333, 0.4851], ["Ga", 0.0, 0.0, 0.4851], ["Ga", 0.1667, 0.3333, 0.4851], ["Ga", 0.3333, 0.6667, 0.4851], ["Ga", 0.3333, 0.1667, 0.4851], ["Ga", 0.5, 0.5, 0.4851], ["Ga", 0.6667, 0.8333, 0.4851], ["Ga", 0.5, 0.0, 0.4851], ["Ga", 0.6667, 0.3333, 0.4851], ["Ga", 0.8333, 0.6667, 0.4851], ["Ga", 0.8333, 0.1667, 0.4851], ["N", 0.1667, 0.6667, 0.4716], ["N", 0.3333, 1.0, 0.4716], ["N", 0.1667, 0.1667, 0.4716], ["N", 0.3333, 0.5, 0.4716], ["N", 0.5, 0.8333, 0.4716], ["N", 0.5, 0.3333, 0.4716], ["N", 0.6667, 0.6667, 0.4716], ["N", 0.8333, 1.0, 0.4716], ["N", 0.6667, 0.1667, 0.4716], ["N", 0.8333, 0.5, 0.4716], ["N", 0.0, 0.8333, 0.4716], ["N", 1.0, 0.3333, 0.4716], ["Ga", 0.1667, 0.6667, 0.43], ["Ga", 0.3333, 1.0, 0.43], ["Ga", 0.1667, 0.1667, 0.43], ["Ga", 0.3333, 0.5, 0.43], ["Ga", 0.5, 0.8333, 0.43], ["Ga", 0.5, 0.3333, 0.43], ["Ga", 0.6667, 0.6667, 0.43], ["Ga", 0.8333, 1.0, 0.43], ["Ga", 0.6667, 0.1667, 0.43], ["Ga", 0.8333, 0.5, 0.43], ["Ga", 0.0, 0.8333, 0.43], ["Ga", 1.0, 0.3333, 0.43], ["N", 0.0, 0.5, 0.4165], ["N", 0.1667, 0.8333, 0.4165], ["N", 0.0, 0.0, 0.4165], ["N", 0.1667, 0.3333, 0.4165], ["N", 0.3333, 0.6667, 0.4165], ["N", 0.3333, 0.1667, 0.4165], ["N", 0.5, 0.5, 0.4165], ["N", 0.6667, 0.8333, 0.4165], ["N", 0.5, 0.0, 0.4165], ["N", 0.6667, 0.3333, 0.4165], ["N", 0.8333, 0.6667, 0.4165], ["N", 0.8333, 0.1667, 0.4165], ["Ga", 0.0, 0.5, 0.3749], ["Ga", 0.1667, 0.8333, 0.3749], ["Ga", 0.0, 0.0, 0.3749], ["Ga", 0.1667, 0.3333, 0.3749], ["Ga", 0.3333, 0.6667, 0.3749], ["Ga", 0.3333, 0.1667, 0.3749], ["Ga", 0.5, 0.5, 0.3749], ["Ga", 0.6667, 0.8333, 0.3749], ["Ga", 0.5, 0.0, 0.3749], ["Ga", 0.6667, 0.3333, 0.3749], ["Ga", 0.8333, 0.6667, 0.3749], ["Ga", 0.8333, 0.1667, 0.3749], ["N", 0.1667, 0.6667, 0.3613], ["N", 0.3333, 1.0, 0.3613], ["N", 0.1667, 0.1667, 0.3613], ["N", 0.3333, 0.5, 0.3613], ["N", 0.5, 0.8333, 0.3613], ["N", 0.5, 0.3333, 0.3613], ["N", 0.6667, 0.6667, 0.3613], ["N", 0.8333, 1.0, 0.3613], ["N", 0.6667, 0.1667, 0.3613], ["N", 0.8333, 0.5, 0.3613], ["N", 0.0, 0.8333, 0.3613], ["N", 1.0, 0.3333, 0.3613], ["H", 0.3333, 1.0, 0.3397], ["H", 0.1667, 0.1667, 0.3397], ["H", 0.3333, 0.5, 0.3397], ["H", 0.5, 0.8333, 0.3397], ["H", 0.6667, 0.6667, 0.3397], ["H", 0.6667, 0.1667, 0.3397], ["H", 0.8333, 0.5, 0.3397], ["H", 0.0, 0.8333, 0.3397], ["H", 1.0, 0.3333, 0.3397], ["Ga", 0.0011, 0.5079, 0.9996], ["Ga", 0.1708, 0.8384, 0.9983], ["Ga", 0.9905, 0.9918, 0.0004], ["Ga", 0.1635, 0.3361, 0.0009], ["Ga", 0.3299, 0.665, 0.0015], ["Ga", 0.3319, 0.1675, 0.9995], ["Ga", 0.4993, 0.4981, 0.9983], ["Ga", 0.6637, 0.8327, 0.9996], ["Ga", 0.4963, 0.9983, 0.9998], ["Ga", 0.6627, 0.3319, 0.0028], ["Ga", 0.8295, 0.6641, 0.0007], ["Ga", 0.8279, 0.1686, 0.9984], ["N", 0.1674, 0.6693, 0.0142], ["N", 0.3338, 0.0036, 0.014], ["N", 0.1596, 0.1647, 0.0122], ["N", 0.3329, 0.4983, 0.0135], ["N", 0.4978, 0.8318, 0.0138], ["N", 0.4955, 0.3343, 0.0141], ["N", 0.6631, 0.6655, 0.0128], ["N", 0.8282, 0.0018, 0.0128], ["N", 0.6638, 0.1643, 0.0144], ["N", 0.8316, 0.4996, 0.0141], ["N", 0.9971, 0.8309, 0.0138], ["N", 0.9958, 0.3355, 0.0123], ["Ga", 0.1668, 0.6675, 0.0552], ["Ga", 0.3334, 0.0002, 0.0549], ["Ga", 0.166, 0.1661, 0.0546], ["Ga", 0.334, 0.4999, 0.0551], ["Ga", 0.5, 0.8336, 0.0551], ["Ga", 0.4988, 0.3335, 0.0552], ["Ga", 0.666, 0.6663, 0.0547], ["Ga", 0.8325, 0.0005, 0.0547], ["Ga", 0.6663, 0.1656, 0.0553], ["Ga", 0.8337, 0.5003, 0.0554], ["Ga", 0.0003, 0.833, 0.0549], ["Ga", 0.9989, 0.3336, 0.0546], ["N", 0.0, 0.5, 0.0687], ["N", 0.1667, 0.8333, 0.0687], ["N", 0.0, 0.0, 0.0687], ["N", 0.1667, 0.3333, 0.0687], ["N", 0.3333, 0.6667, 0.0687], ["N", 0.3333, 0.1667, 0.0687], ["N", 0.5, 0.5, 0.0687], ["N", 0.6667, 0.8333, 0.0687], ["N", 0.5, 0.0, 0.0687], ["N", 0.6667, 0.3333, 0.0687], ["N", 0.8333, 0.6667, 0.0687], ["N", 0.8333, 0.1667, 0.0687], ["Ga", 0.0, 0.5, 0.1102], ["Ga", 0.1667, 0.8333, 0.1102], ["Ga", 0.0, 0.0, 0.1102], ["Ga", 0.1667, 0.3333, 0.1102], ["Ga", 0.3333, 0.6667, 0.1102], ["Ga", 0.3333, 0.1667, 0.1102], ["Ga", 0.5, 0.5, 0.1102], ["Ga", 0.6667, 0.8333, 0.1102], ["Ga", 0.5, 0.0, 0.1102], ["Ga", 0.6667, 0.3333, 0.1102], ["Ga", 0.8333, 0.6667, 0.1102], ["Ga", 0.8333, 0.1667, 0.1102], ["N", 0.1667, 0.6667, 0.1238], ["N", 0.3333, 1.0, 0.1238], ["N", 0.1667, 0.1667, 0.1238], ["N", 0.3333, 0.5, 0.1238], ["N", 0.5, 0.8333, 0.1238], ["N", 0.5, 0.3333, 0.1238], ["N", 0.6667, 0.6667, 0.1238], ["N", 0.8333, 1.0, 0.1238], ["N", 0.6667, 0.1667, 0.1238], ["N", 0.8333, 0.5, 0.1238], ["N", 0.0, 0.8333, 0.1238], ["N", 1.0, 0.3333, 0.1238], ["Ga", 0.1667, 0.6667, 0.1653], ["Ga", 0.3333, 1.0, 0.1653], ["Ga", 0.1667, 0.1667, 0.1653], ["Ga", 0.3333, 0.5, 0.1653], ["Ga", 0.5, 0.8333, 0.1653], ["Ga", 0.5, 0.3333, 0.1653], ["Ga", 0.6667, 0.6667, 0.1653], ["Ga", 0.8333, 1.0, 0.1653], ["Ga", 0.6667, 0.1667, 0.1653], ["Ga", 0.8333, 0.5, 0.1653], ["Ga", 0.0, 0.8333, 0.1653], ["Ga", 1.0, 0.3333, 0.1653], ["N", 0.0, 0.5, 0.1789], ["N", 0.1667, 0.8333, 0.1789], ["N", 0.0, 0.0, 0.1789], ["N", 0.1667, 0.3333, 0.1789], ["N", 0.3333, 0.6667, 0.1789], ["N", 0.3333, 0.1667, 0.1789], ["N", 0.5, 0.5, 0.1789], ["N", 0.6667, 0.8333, 0.1789], ["N", 0.5, 0.0, 0.1789], ["N", 0.6667, 0.3333, 0.1789], ["N", 0.8333, 0.6667, 0.1789], ["N", 0.8333, 0.1667, 0.1789], ["Ga", 0.0, 0.5, 0.2204], ["Ga", 0.1667, 0.8333, 0.2204], ["Ga", 0.0, 0.0, 0.2204], ["Ga", 0.1667, 0.3333, 0.2204], ["Ga", 0.3333, 0.6667, 0.2204], ["Ga", 0.3333, 0.1667, 0.2204], ["Ga", 0.5, 0.5, 0.2204], ["Ga", 0.6667, 0.8333, 0.2204], ["Ga", 0.5, 0.0, 0.2204], ["Ga", 0.6667, 0.3333, 0.2204], ["Ga", 0.8333, 0.6667, 0.2204], ["Ga", 0.8333, 0.1667, 0.2204], ["N", 0.1667, 0.6667, 0.234], ["N", 0.3333, 1.0, 0.234], ["N", 0.1667, 0.1667, 0.234], ["N", 0.3333, 0.5, 0.234], ["N", 0.5, 0.8333, 0.234], ["N", 0.5, 0.3333, 0.234], ["N", 0.6667, 0.6667, 0.234], ["N", 0.8333, 1.0, 0.234], ["N", 0.6667, 0.1667, 0.234], ["N", 0.8333, 0.5, 0.234], ["N", 0.0, 0.8333, 0.234], ["N", 1.0, 0.3333, 0.234], ["H", 0.3333, 1.0, 0.2557], ["H", 0.1667, 0.1667, 0.2557], ["H", 0.3333, 0.5, 0.2557], ["H", 0.5, 0.8333, 0.2557], ["H", 0.6667, 0.6667, 0.2557], ["H", 0.6667, 0.1667, 0.2557], ["H", 0.8333, 0.5, 0.2557], ["H", 0.0, 0.8333, 0.2557], ["H", 1.0, 0.3333, 0.2557], ["Y", 0.1875, 0.8417, 0.7169], ["O", 0.8639, 0.1521, 0.6279], ["Y", 0.1842, 0.9471, 0.8689], ["N", 0.5492, 0.2405, 0.8512], ["O", 0.1972, 0.6559, 0.8046], ["O", 0.0051, 0.813, 0.743], ["Y", 0.7971, 0.2678, 0.6535], ["Y", 0.9223, 0.5916, 0.8861], ["O", 0.1334, 0.7222, 0.8636], ["O", 0.6367, 0.3063, 0.9646], ["O", 0.8127, 0.1929, 0.9584], ["N", 0.4186, 0.3818, 0.7335], ["O", 0.2622, 0.5574, 0.751], ["N", 0.9954, 0.2001, 0.8996], ["O", 0.8568, 0.6546, 0.7892], ["Al", 0.683, 0.6147, 0.7977], ["O", 0.5891, 0.0558, 0.8146], ["O", 0.3547, 0.422, 0.8023], ["Y", 0.0251, 0.0174, 0.7475], ["O", 0.85, 0.463, 0.8431], ["O", 0.3058, 0.4746, 0.9104], ["Y", 0.5159, 0.8354, 0.6656], ["O", 0.6075, 0.6461, 0.7667], ["O", 0.2094, 0.4583, 0.8523], ["O", 0.4607, 0.7916, 0.9125], ["O", 0.2164, 0.107, 0.9048], ["O", 0.8624, 0.0207, 0.7865], ["Al", 0.0258, 0.8562, 0.6464], ["Y", 0.3696, 0.6068, 0.82], ["Y", 0.3326, 0.0103, 0.9341], ["O", 0.6183, 0.4453, 0.8138], ["Al", 0.6934, 0.3748, 0.7084], ["Y", 0.2414, 0.353, 0.7621], ["O", 0.6526, 0.3159, 0.6312], ["Y", 0.626, 0.4179, 0.9277], ["Y", 0.0271, 0.0222, 0.8195], ["O", 0.3295, 0.673, 0.638], ["N", 0.9938, 0.0017, 0.6387], ["Y", 0.8138, 0.8147, 0.933], ["O", 0.1728, 0.3596, 0.9602], ["O", 0.4878, 0.7953, 0.7926], ["O", 0.1264, 0.9187, 0.678], ["Al", 0.3405, 0.5011, 0.9469], ["Y", 0.1243, 0.6428, 0.6526], ["O", 0.1913, 0.9225, 0.8192], ["N", 0.3451, 0.2027, 0.6416], ["O", 0.0474, 0.4845, 0.8916], ["O", 0.0143, 0.5687, 0.7546], ["O", 0.9424, 0.8171, 0.8491], ["O", 0.593, 0.4092, 0.6803], ["O", 0.821, 0.4366, 0.9188], ["Al", 0.6637, 0.4303, 0.8512], ["O", 0.5276, 0.5022, 0.636], ["O", 0.9824, 0.4499, 0.6328], ["N", 0.7473, 0.8611, 0.8871], ["O", 0.1096, 0.6339, 0.6966], ["Y", 0.6804, 0.9303, 0.8178], ["N", 0.1691, 0.8425, 0.9593], ["Al", 0.4025, 0.2082, 0.7392], ["Y", 0.8022, 0.1089, 0.7163], ["Y", 0.9784, 0.3442, 0.8518], ["Y", 0.2142, 0.2887, 0.881], ["O", 0.7343, 0.0387, 0.6734], ["O", 0.0146, 0.5428, 0.9607], ["Y", 0.1183, 0.1224, 0.6796], ["N", 0.8249, 0.3199, 0.6992], ["O", 0.3747, 0.975, 0.8864], ["Al", 0.7595, 0.7346, 0.8617], ["Y", 0.7033, 0.6553, 0.6644], ["Y", 0.2679, 0.6399, 0.885], ["O", 0.1759, 0.8495, 0.6309], ["O", 0.5462, 0.2066, 0.7202], ["N", 0.6783, 0.8183, 0.6377], ["N", 0.5462, 0.6591, 0.7041], ["O", 0.5716, 0.1917, 0.9156], ["N", 0.8856, 0.6788, 0.6396], ["N", 0.5061, 0.9907, 0.9593], ["O", 0.1711, 0.1418, 0.7844], ["N", 0.7438, 0.5299, 0.7302], ["O", 0.9808, 0.7637, 0.915], ["Al", 0.897, 0.1996, 0.777], ["O", 0.3151, 0.1672, 0.9604], ["Al", 0.6445, 0.1653, 0.9485], ["Y", 0.6946, 0.2754, 0.8056], ["O", 0.4653, 0.7594, 0.8559], ["Al", 0.5443, 0.1223, 0.8797], ["Al", 0.845, 0.0556, 0.8812], ["O", 0.5118, 0.9945, 0.6346], ["Y", 0.35, 0.0112, 0.6568], ["N", 0.012, 0.2428, 0.7467], ["Al", 0.8955, 0.6353, 0.7523], ["Al", 0.8217, 0.9948, 0.646], ["Y", 0.3794, 0.2429, 0.8129], ["Al", 0.4958, 0.8252, 0.9489], ["O", 0.4879, 0.4894, 0.9578], ["O", 0.8942, 0.0901, 0.8448], ["O", 0.369, 0.8833, 0.6882], ["O", 0.5905, 0.9751, 0.7357], ["Y", 0.973, 0.3689, 0.9311], ["O", 0.2341, 0.0893, 0.724], ["O", 0.1641, 0.346, 0.6895], ["Y", 0.3755, 0.9284, 0.7975], ["N", 0.6987, 0.5613, 0.8788], ["Y", 0.0273, 0.6926, 0.8215], ["Y", 0.1272, 0.1521, 0.9414], ["Y", 0.0451, 0.4351, 0.7176], ["Al", 0.1834, 0.6429, 0.7675], ["Al", 0.5247, 0.3449, 0.6461], ["O", 0.9384, 0.0201, 0.706], ["O", 0.65, 0.824, 0.9594], ["Al", 0.5772, 0.1191, 0.7491], ["O", 0.9129, 0.2984, 0.8075], ["N", 0.4585, 0.1479, 0.7738], ["Y", 0.4859, 0.7538, 0.7461], ["O", 0.3577, 0.659, 0.9618], ["O", 0.6792, 0.7211, 0.8263], ["O", 0.9593, 0.9786, 0.9608], ["O", 0.7477, 0.2069, 0.7632], ["O", 0.665, 0.0482, 0.8791], ["Al", 0.006, 0.6959, 0.9486], ["Y", 0.3877, 0.4458, 0.6896], ["Al", 0.5772, 0.859, 0.8844], ["O", 0.8303, 0.6567, 0.9606], ["O", 0.2067, 0.1533, 0.8459], ["O", 0.2968, 0.8161, 0.7555], ["Al", 0.5921, 0.552, 0.7346]]}, "structure_after_r2scan": {"lattice_angstrom": [[9.567, 5.524, 0.0], [-9.567, 5.524, 0.0], [0.0, 0.0, 47.127]], "sites_fractional": [["Ga", 0.9953, 0.491, 0.5945], ["Ga", 0.1724, 0.8385, 0.5915], ["Ga", 0.9986, 0.0023, 0.5977], ["Ga", 0.1689, 0.3346, 0.589], ["Ga", 0.3364, 0.6715, 0.5988], ["Ga", 0.3347, 0.1743, 0.6001], ["Ga", 0.5084, 0.5052, 0.5962], ["Ga", 0.6687, 0.8259, 0.5981], ["Ga", 0.5074, 0.0002, 0.5958], ["Ga", 0.6674, 0.3321, 0.5924], ["Ga", 0.8449, 0.6677, 0.5999], ["Ga", 0.8376, 0.1612, 0.5907], ["N", 0.1666, 0.6636, 0.5827], ["N", 0.3421, 0.0097, 0.5826], ["N", 0.1683, 0.1666, 0.5827], ["N", 0.338, 0.5042, 0.5838], ["N", 0.5025, 0.8304, 0.5826], ["N", 0.4985, 0.3343, 0.582], ["N", 0.6753, 0.665, 0.5826], ["N", 0.8326, 0.9914, 0.5805], ["N", 0.6709, 0.1662, 0.5807], ["N", 0.8351, 0.5006, 0.5816], ["N", 0.0028, 0.8375, 0.5819], ["N", 0.0034, 0.3326, 0.5793], ["Ga", 0.1671, 0.6659, 0.5407], ["Ga", 0.3359, 0.003, 0.5409], ["Ga", 0.1667, 0.1639, 0.5404], ["Ga", 0.3363, 0.5031, 0.5404], ["Ga", 0.5011, 0.8331, 0.5412], ["Ga", 0.4986, 0.3331, 0.5407], ["Ga", 0.6692, 0.6673, 0.5414], ["Ga", 0.8329, 0.9968, 0.54], ["Ga", 0.6661, 0.1659, 0.5396], ["Ga", 0.8336, 0.5018, 0.5405], ["Ga", 0.9984, 0.8332, 0.5408], ["Ga", 0.9996, 0.3337, 0.5385], ["N", 0.0, 0.5, 0.5267], ["N", 0.1667, 0.8333, 0.5267], ["N", 0.0, 0.0, 0.5267], ["N", 0.1667, 0.3333, 0.5267], ["N", 0.3333, 0.6667, 0.5267], ["N", 0.3333, 0.1667, 0.5267], ["N", 0.5, 0.5, 0.5267], ["N", 0.6667, 0.8333, 0.5267], ["N", 0.5, 0.0, 0.5267], ["N", 0.6667, 0.3333, 0.5267], ["N", 0.8333, 0.6667, 0.5267], ["N", 0.8333, 0.1667, 0.5267], ["Ga", 0.0, 0.5, 0.4851], ["Ga", 0.1667, 0.8333, 0.4851], ["Ga", 0.0, 0.0, 0.4851], ["Ga", 0.1667, 0.3333, 0.4851], ["Ga", 0.3333, 0.6667, 0.4851], ["Ga", 0.3333, 0.1667, 0.4851], ["Ga", 0.5, 0.5, 0.4851], ["Ga", 0.6667, 0.8333, 0.4851], ["Ga", 0.5, 0.0, 0.4851], ["Ga", 0.6667, 0.3333, 0.4851], ["Ga", 0.8333, 0.6667, 0.4851], ["Ga", 0.8333, 0.1667, 0.4851], ["N", 0.1667, 0.6667, 0.4716], ["N", 0.3333, 1.0, 0.4716], ["N", 0.1667, 0.1667, 0.4716], ["N", 0.3333, 0.5, 0.4716], ["N", 0.5, 0.8333, 0.4716], ["N", 0.5, 0.3333, 0.4716], ["N", 0.6667, 0.6667, 0.4716], ["N", 0.8333, 1.0, 0.4716], ["N", 0.6667, 0.1667, 0.4716], ["N", 0.8333, 0.5, 0.4716], ["N", 0.0, 0.8333, 0.4716], ["N", 1.0, 0.3333, 0.4716], ["Ga", 0.1667, 0.6667, 0.43], ["Ga", 0.3333, 1.0, 0.43], ["Ga", 0.1667, 0.1667, 0.43], ["Ga", 0.3333, 0.5, 0.43], ["Ga", 0.5, 0.8333, 0.43], ["Ga", 0.5, 0.3333, 0.43], ["Ga", 0.6667, 0.6667, 0.43], ["Ga", 0.8333, 1.0, 0.43], ["Ga", 0.6667, 0.1667, 0.43], ["Ga", 0.8333, 0.5, 0.43], ["Ga", 0.0, 0.8333, 0.43], ["Ga", 1.0, 0.3333, 0.43], ["N", 0.0, 0.5, 0.4165], ["N", 0.1667, 0.8333, 0.4165], ["N", 0.0, 0.0, 0.4165], ["N", 0.1667, 0.3333, 0.4165], ["N", 0.3333, 0.6667, 0.4165], ["N", 0.3333, 0.1667, 0.4165], ["N", 0.5, 0.5, 0.4165], ["N", 0.6667, 0.8333, 0.4165], ["N", 0.5, 0.0, 0.4165], ["N", 0.6667, 0.3333, 0.4165], ["N", 0.8333, 0.6667, 0.4165], ["N", 0.8333, 0.1667, 0.4165], ["Ga", 0.0, 0.5, 0.3749], ["Ga", 0.1667, 0.8333, 0.3749], ["Ga", 0.0, 0.0, 0.3749], ["Ga", 0.1667, 0.3333, 0.3749], ["Ga", 0.3333, 0.6667, 0.3749], ["Ga", 0.3333, 0.1667, 0.3749], ["Ga", 0.5, 0.5, 0.3749], ["Ga", 0.6667, 0.8333, 0.3749], ["Ga", 0.5, 0.0, 0.3749], ["Ga", 0.6667, 0.3333, 0.3749], ["Ga", 0.8333, 0.6667, 0.3749], ["Ga", 0.8333, 0.1667, 0.3749], ["N", 0.1667, 0.6667, 0.3613], ["N", 0.3333, 1.0, 0.3613], ["N", 0.1667, 0.1667, 0.3613], ["N", 0.3333, 0.5, 0.3613], ["N", 0.5, 0.8333, 0.3613], ["N", 0.5, 0.3333, 0.3613], ["N", 0.6667, 0.6667, 0.3613], ["N", 0.8333, 1.0, 0.3613], ["N", 0.6667, 0.1667, 0.3613], ["N", 0.8333, 0.5, 0.3613], ["N", 0.0, 0.8333, 0.3613], ["N", 1.0, 0.3333, 0.3613], ["H", 0.3333, 1.0, 0.3397], ["H", 0.1667, 0.1667, 0.3397], ["H", 0.3333, 0.5, 0.3397], ["H", 0.5, 0.8333, 0.3397], ["H", 0.6667, 0.6667, 0.3397], ["H", 0.6667, 0.1667, 0.3397], ["H", 0.8333, 0.5, 0.3397], ["H", 0.0, 0.8333, 0.3397], ["H", 1.0, 0.3333, 0.3397], ["Ga", 0.0009, 0.5076, 0.9996], ["Ga", 0.1707, 0.838, 0.9982], ["Ga", 0.9911, 0.9926, 0.0001], ["Ga", 0.1635, 0.336, 0.001], ["Ga", 0.3302, 0.6648, 0.0015], ["Ga", 0.3316, 0.1676, 0.9992], ["Ga", 0.4995, 0.4983, 0.9984], ["Ga", 0.6637, 0.8328, 0.9997], ["Ga", 0.4963, 0.9981, 0.9998], ["Ga", 0.6624, 0.3318, 0.0026], ["Ga", 0.8295, 0.6643, 0.0007], ["Ga", 0.8275, 0.1686, 0.9984], ["N", 0.1675, 0.6688, 0.0142], ["N", 0.3337, 0.0039, 0.0139], ["N", 0.1598, 0.1649, 0.0123], ["N", 0.3331, 0.4983, 0.0136], ["N", 0.4978, 0.8316, 0.0139], ["N", 0.4954, 0.3342, 0.014], ["N", 0.6634, 0.6658, 0.013], ["N", 0.8286, 0.0021, 0.0127], ["N", 0.6639, 0.1645, 0.0144], ["N", 0.8313, 0.4995, 0.014], ["N", 0.9971, 0.8314, 0.0137], ["N", 0.9957, 0.3354, 0.0123], ["Ga", 0.1669, 0.6675, 0.0551], ["Ga", 0.3334, 0.0004, 0.0548], ["Ga", 0.1659, 0.166, 0.0545], ["Ga", 0.334, 0.5, 0.0551], ["Ga", 0.5, 0.8336, 0.0551], ["Ga", 0.4987, 0.3334, 0.0551], ["Ga", 0.6661, 0.6663, 0.0547], ["Ga", 0.8326, 0.0006, 0.0546], ["Ga", 0.6663, 0.1656, 0.0552], ["Ga", 0.8336, 0.5003, 0.0553], ["Ga", 0.0002, 0.8331, 0.0548], ["Ga", 0.9988, 0.3336, 0.0545], ["N", 0.0, 0.5, 0.0687], ["N", 0.1667, 0.8333, 0.0687], ["N", 0.0, 0.0, 0.0687], ["N", 0.1667, 0.3333, 0.0687], ["N", 0.3333, 0.6667, 0.0687], ["N", 0.3333, 0.1667, 0.0687], ["N", 0.5, 0.5, 0.0687], ["N", 0.6667, 0.8333, 0.0687], ["N", 0.5, 0.0, 0.0687], ["N", 0.6667, 0.3333, 0.0687], ["N", 0.8333, 0.6667, 0.0687], ["N", 0.8333, 0.1667, 0.0687], ["Ga", 0.0, 0.5, 0.1102], ["Ga", 0.1667, 0.8333, 0.1102], ["Ga", 0.0, 0.0, 0.1102], ["Ga", 0.1667, 0.3333, 0.1102], ["Ga", 0.3333, 0.6667, 0.1102], ["Ga", 0.3333, 0.1667, 0.1102], ["Ga", 0.5, 0.5, 0.1102], ["Ga", 0.6667, 0.8333, 0.1102], ["Ga", 0.5, 0.0, 0.1102], ["Ga", 0.6667, 0.3333, 0.1102], ["Ga", 0.8333, 0.6667, 0.1102], ["Ga", 0.8333, 0.1667, 0.1102], ["N", 0.1667, 0.6667, 0.1238], ["N", 0.3333, 1.0, 0.1238], ["N", 0.1667, 0.1667, 0.1238], ["N", 0.3333, 0.5, 0.1238], ["N", 0.5, 0.8333, 0.1238], ["N", 0.5, 0.3333, 0.1238], ["N", 0.6667, 0.6667, 0.1238], ["N", 0.8333, 1.0, 0.1238], ["N", 0.6667, 0.1667, 0.1238], ["N", 0.8333, 0.5, 0.1238], ["N", 0.0, 0.8333, 0.1238], ["N", 1.0, 0.3333, 0.1238], ["Ga", 0.1667, 0.6667, 0.1653], ["Ga", 0.3333, 1.0, 0.1653], ["Ga", 0.1667, 0.1667, 0.1653], ["Ga", 0.3333, 0.5, 0.1653], ["Ga", 0.5, 0.8333, 0.1653], ["Ga", 0.5, 0.3333, 0.1653], ["Ga", 0.6667, 0.6667, 0.1653], ["Ga", 0.8333, 1.0, 0.1653], ["Ga", 0.6667, 0.1667, 0.1653], ["Ga", 0.8333, 0.5, 0.1653], ["Ga", 0.0, 0.8333, 0.1653], ["Ga", 1.0, 0.3333, 0.1653], ["N", 0.0, 0.5, 0.1789], ["N", 0.1667, 0.8333, 0.1789], ["N", 0.0, 0.0, 0.1789], ["N", 0.1667, 0.3333, 0.1789], ["N", 0.3333, 0.6667, 0.1789], ["N", 0.3333, 0.1667, 0.1789], ["N", 0.5, 0.5, 0.1789], ["N", 0.6667, 0.8333, 0.1789], ["N", 0.5, 0.0, 0.1789], ["N", 0.6667, 0.3333, 0.1789], ["N", 0.8333, 0.6667, 0.1789], ["N", 0.8333, 0.1667, 0.1789], ["Ga", 0.0, 0.5, 0.2204], ["Ga", 0.1667, 0.8333, 0.2204], ["Ga", 0.0, 0.0, 0.2204], ["Ga", 0.1667, 0.3333, 0.2204], ["Ga", 0.3333, 0.6667, 0.2204], ["Ga", 0.3333, 0.1667, 0.2204], ["Ga", 0.5, 0.5, 0.2204], ["Ga", 0.6667, 0.8333, 0.2204], ["Ga", 0.5, 0.0, 0.2204], ["Ga", 0.6667, 0.3333, 0.2204], ["Ga", 0.8333, 0.6667, 0.2204], ["Ga", 0.8333, 0.1667, 0.2204], ["N", 0.1667, 0.6667, 0.234], ["N", 0.3333, 1.0, 0.234], ["N", 0.1667, 0.1667, 0.234], ["N", 0.3333, 0.5, 0.234], ["N", 0.5, 0.8333, 0.234], ["N", 0.5, 0.3333, 0.234], ["N", 0.6667, 0.6667, 0.234], ["N", 0.8333, 1.0, 0.234], ["N", 0.6667, 0.1667, 0.234], ["N", 0.8333, 0.5, 0.234], ["N", 0.0, 0.8333, 0.234], ["N", 1.0, 0.3333, 0.234], ["H", 0.3333, 1.0, 0.2557], ["H", 0.1667, 0.1667, 0.2557], ["H", 0.3333, 0.5, 0.2557], ["H", 0.5, 0.8333, 0.2557], ["H", 0.6667, 0.6667, 0.2557], ["H", 0.6667, 0.1667, 0.2557], ["H", 0.8333, 0.5, 0.2557], ["H", 0.0, 0.8333, 0.2557], ["H", 1.0, 0.3333, 0.2557], ["Y", 0.1934, 0.8468, 0.7173], ["O", 0.8638, 0.1527, 0.6284], ["Y", 0.1857, 0.9479, 0.8687], ["N", 0.547, 0.2394, 0.8515], ["O", 0.2019, 0.6607, 0.8048], ["O", 0.011, 0.8186, 0.7432], ["Y", 0.7954, 0.2674, 0.654], ["Y", 0.9228, 0.5922, 0.8858], ["O", 0.1344, 0.7223, 0.8636], ["O", 0.6356, 0.3048, 0.9646], ["O", 0.8121, 0.1928, 0.9585], ["N", 0.4246, 0.3859, 0.7344], ["O", 0.2654, 0.5598, 0.7515], ["N", 0.998, 0.2023, 0.8989], ["O", 0.8601, 0.659, 0.7893], ["Al", 0.6857, 0.6161, 0.798], ["O", 0.5915, 0.0556, 0.8153], ["O", 0.3559, 0.4225, 0.8033], ["Y", 0.0304, 0.0231, 0.7474], ["O", 0.8491, 0.4612, 0.8436], ["O", 0.3064, 0.4724, 0.9107], ["Y", 0.516, 0.8361, 0.6662], ["O", 0.6102, 0.6481, 0.7672], ["O", 0.2112, 0.4614, 0.8526], ["O", 0.4633, 0.7902, 0.9126], ["O", 0.2195, 0.1088, 0.9044], ["O", 0.8672, 0.0235, 0.7862], ["Al", 0.0279, 0.8596, 0.6464], ["Y", 0.3729, 0.6096, 0.8201], ["Y", 0.3307, 0.0089, 0.9339], ["O", 0.6209, 0.4462, 0.814], ["Al", 0.6996, 0.3806, 0.7087], ["Y", 0.2452, 0.3562, 0.7628], ["O", 0.6526, 0.3173, 0.6314], ["Y", 0.6267, 0.4176, 0.9274], ["Y", 0.0281, 0.0196, 0.8191], ["O", 0.326, 0.6799, 0.638], ["N", 0.9944, 0.0033, 0.6389], ["Y", 0.8139, 0.8152, 0.9328], ["O", 0.1731, 0.3598, 0.9605], ["O", 0.4909, 0.7973, 0.7927], ["O", 0.1279, 0.9185, 0.6781], ["Al", 0.3407, 0.5006, 0.947], ["Y", 0.1164, 0.644, 0.653], ["O", 0.1926, 0.9226, 0.8192], ["N", 0.3452, 0.2046, 0.6416], ["O", 0.0495, 0.487, 0.892], ["O", 0.0179, 0.5735, 0.7549], ["O", 0.943, 0.8137, 0.8496], ["O", 0.5944, 0.4106, 0.6805], ["O", 0.8217, 0.4367, 0.9188], ["Al", 0.6624, 0.4289, 0.8514], ["O", 0.5321, 0.5051, 0.6359], ["O", 0.9817, 0.4499, 0.6328], ["N", 0.7491, 0.8611, 0.8873], ["O", 0.1192, 0.6397, 0.697], ["Y", 0.6853, 0.932, 0.8173], ["N", 0.168, 0.8412, 0.9593], ["Al", 0.4077, 0.2119, 0.7395], ["Y", 0.8055, 0.1134, 0.7167], ["Y", 0.9802, 0.3437, 0.8525], ["Y", 0.2198, 0.291, 0.8802], ["O", 0.7347, 0.0385, 0.6739], ["O", 0.0127, 0.5418, 0.9608], ["Y", 0.1236, 0.1261, 0.6798], ["N", 0.8312, 0.3256, 0.6992], ["O", 0.3748, 0.9728, 0.8865], ["Al", 0.7601, 0.7345, 0.8618], ["Y", 0.7058, 0.6568, 0.6649], ["Y", 0.2691, 0.6415, 0.8849], ["O", 0.1774, 0.8535, 0.6307], ["O", 0.5539, 0.2139, 0.721], ["N", 0.6798, 0.819, 0.6381], ["N", 0.55, 0.6619, 0.7045], ["O", 0.5715, 0.1907, 0.9156], ["N", 0.8904, 0.6803, 0.6399], ["N", 0.5055, 0.9894, 0.9595], ["O", 0.1748, 0.1442, 0.7845], ["N", 0.7502, 0.538, 0.7297], ["O", 0.979, 0.7627, 0.9152], ["Al", 0.9014, 0.2028, 0.7774], ["O", 0.3129, 0.166, 0.9604], ["Al", 0.6433, 0.1642, 0.9484], ["Y", 0.697, 0.2751, 0.8065], ["O", 0.4672, 0.76, 0.856], ["Al", 0.5439, 0.1207, 0.8796], ["Al", 0.8465, 0.0551, 0.881], ["O", 0.5147, 0.9982, 0.6348], ["Y", 0.3519, 0.0124, 0.6569], ["N", 0.0164, 0.2472, 0.747], ["Al", 0.9001, 0.6414, 0.7524], ["Al", 0.8225, 0.9961, 0.6466], ["Y", 0.3805, 0.2426, 0.813], ["Al", 0.4966, 0.8244, 0.9488], ["O", 0.4876, 0.4886, 0.9582], ["O", 0.8943, 0.0849, 0.8445], ["O", 0.3776, 0.8936, 0.6891], ["O", 0.5952, 0.979, 0.7365], ["Y", 0.9736, 0.3692, 0.9309], ["O", 0.2402, 0.095, 0.7236], ["O", 0.1694, 0.3479, 0.6902], ["Y", 0.3788, 0.9293, 0.7977], ["N", 0.6962, 0.5599, 0.879], ["Y", 0.0297, 0.6926, 0.8215], ["Y", 0.1276, 0.1542, 0.9403], ["Y", 0.0511, 0.4394, 0.7181], ["Al", 0.1868, 0.646, 0.7677], ["Al", 0.5253, 0.3467, 0.6463], ["O", 0.9436, 0.0264, 0.7059], ["O", 0.6506, 0.8235, 0.9598], ["Al", 0.5819, 0.1231, 0.7497], ["O", 0.9149, 0.2972, 0.8084], ["N", 0.4606, 0.1483, 0.7741], ["Y", 0.4882, 0.7573, 0.7463], ["O", 0.3583, 0.6586, 0.9619], ["O", 0.6808, 0.7221, 0.8265], ["O", 0.9613, 0.9813, 0.9605], ["O", 0.7519, 0.2102, 0.7639], ["O", 0.6666, 0.0486, 0.8794], ["Al", 0.0044, 0.6948, 0.9485], ["Y", 0.3924, 0.4468, 0.6909], ["Al", 0.5792, 0.8592, 0.8843], ["O", 0.8298, 0.657, 0.9608], ["O", 0.2061, 0.152, 0.8456], ["O", 0.3009, 0.8179, 0.7555], ["Al", 0.5974, 0.558, 0.7349]]}, "definitions": "The barrier for holes is the channel's valence edge less the insulator's, and that for electrons is the insulator's conduction edge less the channel's. By our own rule, the glass's valence edge passes over one filled level for every 20 anions, which in oxides usually puts it 0.2 to 0.7 eV under the highest, and with nitrogen can put it further. Its conduction edge passes over up to as many empty levels that are spread over fewer than ten atoms.", "run_times": ["r²SCAN and HSE06 on the channel's crystal (4 atoms): 11 s on 16 vCPUs (Intel Xeon).", "melt, quench and vibrations of the glass with PET-MAD, 6 runs (111 atoms): 3,149 to 3,688 s each on 4 vCPUs (AMD EPYC).", "r²SCAN relaxation of the glass in the DFT code, 6 runs (111 atoms): 101 to 685 s each on 16 vCPUs (AMD EPYC, Intel Xeon).", "levels of the glass in the DFT code, once with HSE06 and twice with dielectric-dependent PBE0, 6 runs (111 atoms): 219 to 407 s each on 16 vCPUs (AMD EPYC, Intel Xeon).", "melt and quench of the insulator on the channel with PET-MAD, 10 runs (294 atoms): 663 to 2,223 s each on 16 vCPUs (AMD EPYC, Intel Xeon).", "r²SCAN relaxation of the stack in the DFT code, 10 runs (384 atoms): 368 to 1,001 s each on 16 vCPUs (AMD EPYC, Intel Xeon)."]}